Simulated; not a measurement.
{"formula": "CaCr2O(PO4)2", "space_group": "Pnma", "property": "refractive index and optical absorption", "method": {"name": "r²SCAN+U by independent particles, moved to HSE06's gap, without excitons, local fields, phonons or spin–orbit coupling", "program": "dft", "known_error": "We have no test on magnets, and in our tests on 54 other crystals with direct gaps over 1.2 eV, it missed the refractive index measured below the gap by 3% on average."}, "notes": ["In a magnet one shift for all transitions is crude, and those within an ion's own shell, which colour many such crystals, are missing.", "The onsets share the error of HSE06's gap. In our tests on 44 magnetic insulators of 3d metals, HSE06 missed the measured gap, mostly an edge of absorption, by 0.7 eV on average, and was usually too wide.", "The remaining notes are on the crystal's structure and ground state.", "In our tests on oxides, the gap in r²SCAN with a U missed measured ones by 0.5 eV on average, and was about as often too wide as too narrow.", "r²SCAN+U can choose the wrong magnetic order, or give one to a crystal that really has none."], "caution": "The crystal's structure or ground state is in some doubt; see the notes after the results.", "structure": {"cell": {"a": 14.172, "b": 6.358, "c": 7.235}, "sites": [["Ca", "4c", 0.218, 0.25, 0.1098], ["Cr", "4a", 0, 0, 0], ["Cr", "4c", 0.1231, 0.25, 0.648], ["P", "4c", 0.3109, 0.25, 0.6103], ["P", "4c", 0.4324, 0.25, 0.135], ["O", "4c", 0.0058, 0.25, 0.5127], ["O", "4c", 0.0578, 0.25, 0.8763], ["O", "4c", 0.2375, 0.25, 0.4522], ["O", "4c", 0.2477, 0.25, 0.7845], ["O", "4c", 0.4813, 0.25, 0.3291], ["O", "8d", 0.1271, 0.5522, 0.1089], ["O", "8d", 0.1346, 0.5603, 0.6286]], "relaxed_in": "r²SCAN+U (U = 1 eV on Cr)", "starting_structure": "a calculated one from the Materials Project"}, "values": {"refractive_index_at_long_wavelengths": 1.78, "electronic_permittivity": 3.17, "refractive_index_at_589_nm": 1.81, "refractive_index_at_589_nm_by_polarisation": {"along a": 1.82, "along b": 1.83, "along c": 1.77}, "birefringence_at_long_wavelengths": 0.05, "birefringence_at_589_nm": 0.053, "abbe_number": 39, "onset_of_direct_absorption_at_1_per_μm_eV": 4.24, "onset_above_band_gap_eV": 0.44, "onset_of_direct_absorption_at_10_per_μm_eV": 5.34, "direct_absorption_at_589_nm_per_μm": 0, "efficiency_of_an_ideal_solar_cell_0.5_μm_thick_by_direct_absorption_percent": 0.1}, "ground_state": {"method": "r²SCAN+U", "program": "dft", "energy_above_hull_meV_per_atom": 0, "magnetic_order": "ferromagnetic", "kind_of_order_is_decided_in_this_method": false}, "notes_on_the_results": {"notes": ["Every transition is moved up by 1.60 eV, which makes the least direct gap 3.81 eV, as in HSE06. That is also its band gap.", "The transition across r²SCAN+U's least direct gap, at Γ, is forbidden or nearly so: its Kane energy 2|p|²/m is under 0.01 eV. No transition at that point up to 3.0 eV higher has a mean Kane energy of 1 eV.", "Direct absorption that is under 1 per μm, but can still matter in a thick piece, begins at the least direct gap of 3.81 eV.", "Some polarisation reaches 1 per μm at 3.88 eV, and at 4.34 eV all of them do, a spread of 0.46 eV. By axis, it is first reached at 4.34 eV along a, 3.88 eV along b and 4.33 eV along c.", "Up to 11 eV, the mean ε₂, smoothed by 0.1 eV, has peaks of 0.91 at 5.7 eV, 2.9 at 7.7 eV and 2.8 at 8.6 eV.", "The remaining notes are on the crystal's structure and ground state.", "The magnetic order is undecided, since the lowest states are too close to rank with confidence."]}, "run_times": {"this_property": ["HSE06 single point with band energies (56 atoms, 18 k-points, bands at 6 k-points, spin-polarised): 2.0 min on 32 vCPUs (AMD EPYC).", "r²SCAN+U single point with independent-particle optics (56 atoms, 64 k-points, 425 bands, k·p interpolation between the k-points, spin-polarised): 4.2 min on 16 vCPUs (AMD EPYC).", "r²SCAN+U single point with independent-particle optics (56 atoms, 64 k-points, 1 k-point for the optics, 135 empty bands, spin-polarised): 2.1 min on 16 vCPUs (AMD EPYC).", "Together these used 2.8 vCPU-hours."]}}